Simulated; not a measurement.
{"formula": "C2H9CoNO7P2", "space_group": "P-1", "property": "Bader charges", "method": {"name": "r²SCAN+U+rVV10 (U = 2.3 eV on Co), with Bader's analysis of the density", "program": "our DFT code", "known_error": "In our tests on over 100 crystals, our DFT code's and VASP's mean charges of an element differed by 0.01 e in the median, and by about 0.3 e at most, in perchlorates, where our DFT code's match a calculation with all the electrons."}, "notes": ["Sites are numbered by element in the order of the structure's list, and are given only where an element's atoms differ by 0.05 e or more.", "A Bader charge is not an oxidation state: in a salt it's usually smaller, and in an alloy it also counts how the atoms share the space.", "Our own script averages the atoms' charges, and gives any maximum of the density on a bond between two like atoms of a non-metal or metalloid to those atoms.", "The remaining notes are on the crystal's structure and ground state.", "In our tests on oxides, the gap in r²SCAN with a U missed measured ones by 0.5 eV on average, and was about as often too wide as too narrow.", "r²SCAN+U+rVV10 can choose the wrong magnetic order, or give one to a crystal that really has none."], "structure": {"cell": {"a": 5.467, "b": 7.659, "c": 9.795, "alpha": 71.08, "beta": 82.51, "gamma": 87.78}, "sites": [["N", "2i", 0.2001, 0.1425, 0.3659], ["H", "2i", 0.0425, 0.1782, 0.3156], ["H", "2i", 0.1332, 0.7946, 0.0634], ["H", "2i", 0.1577, 0.1208, 0.476], ["H", "2i", 0.1979, 0.3886, 0.0365], ["H", "2i", 0.2404, 0.8438, 0.8415], ["H", "2i", 0.2599, 0.1509, 0.0605], ["H", "2i", 0.2846, 0.0297, 0.3446], ["H", "2i", 0.3139, 0.2579, 0.3307], ["H", "2i", 0.4883, 0.3205, 0.968], ["Co", "2i", 0.1688, 0.6361, 0.3637], ["C", "2i", 0.1943, 0.3181, 0.8428], ["C", "2i", 0.2909, 0.2917, 0.9864], ["P", "2i", 0.2843, 0.5464, 0.71], ["P", "2i", 0.2887, 0.1424, 0.7552], ["O", "2i", 0.0744, 0.6825, 0.1415], ["O", "2i", 0.1051, 0.1583, 0.648], ["O", "2i", 0.1303, 0.5579, 0.5864], ["O", "2i", 0.2093, 0.6963, 0.7767], ["O", "2i", 0.2438, 0.9512, 0.8824], ["O", "2i", 0.4389, 0.4592, 0.331], ["O", "2i", 0.4419, 0.8405, 0.307]], "relaxed_in": "r²SCAN+U+rVV10 (U = 2.3 eV on Co)", "starting_structure": "a measured one from the Crystallography Open Database"}, "values": {"mean_charges_e": {"N": -1.23, "H": 0.39, "Co": 1.5, "C": -0.37, "P": 3.64, "O": -1.47}, "charges_of_unlike_sites_e": {"H1": 0.51, "H2": 0.63, "H3": 0.51, "H4": 0.07, "H5": 0.68, "H6": 0.03, "H7": 0.51, "H8": 0.52, "H9": 0.05, "C1": -0.72, "C2": -0.03, "P1": 3.67, "P2": 3.6, "O1": -1.15, "O2": -1.53, "O3": -1.52, "O4": -1.54, "O5": -1.48, "O6": -1.53, "O7": -1.54}, "mean_basin_volumes_Å3": {"N": 15.5, "H": 3.4, "Co": 9.5, "C": 9.3, "P": 3.5, "O": 15.7}}, "ground_state": {"method": "r²SCAN+U+rVV10", "program": "our DFT code", "energy_above_hull_meV_per_atom": 89, "magnetic_order": "antiferromagnetic"}, "run_times": {"this_property": ["Our DFT code, r²SCAN+U+rVV10 single point with Bader charges (88 atoms, 4×4×4 k-mesh, spin-polarised): 4.0 min on 16 vCPUs (AMD EPYC)."]}}